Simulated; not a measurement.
{"formula": "Sr3(PO4)2", "space_group": "R-3m", "property": "relaxed structure and ground state", "method": {"name": "PBE0", "program": "dft", "in_general": "The crystal is relaxed with density functional theory in a plane-wave PAW code, using PBE0, a hybrid functional with a quarter of exact exchange, with spin. DFT starts from a learned potential's guess (PET-MAD or PET-OMat) where that lies near the starting structure, and from the starting structure too where the guess goes far. A few collinear magnetic orders are tried wherever a moment survives, and the relaxation keeps the starting symmetry unless such an order lowers it. All this is at 0 K, for perfectly ordered crystals, without zero-point energy, spin–orbit coupling, a Hubbard U or long-range dispersion forces. Here r²SCAN relaxes each crystal first and searches its magnetic orders. PBE0 then relaxes it again on a coarser k-mesh, and its energy is corrected to the usual mesh by the change that r²SCAN shows between the two. In HSE06, where we tested it, that leaves an error of about 2 meV per atom in an insulator, and up to 20 in a metal. Where both functionals give a crystal no moments and a gap of over 0.15 eV, and r²SCAN shows that the coarser mesh displaces its structure, that is corrected in the same way."}, "values": {"volume_Å3_per_atom": 12.85, "density_g_per_cm3": 4.5, "formation_energy_eV_per_atom": -3.028, "band_gap_eV": 8.16, "least_direct_gap_eV": 8.33, "magnetic_order": "none"}, "structure": {"cell": {"a": 5.405, "c": 19.806}, "sites": [["Sr", "3a", 0, 0, 0], ["Sr", "6c", 0, 0, 0.2069], ["P", "6c", 0, 0, 0.4065], ["O", "6c", 0, 0, 0.3294], ["O", "18h", 0.1553, 0.8447, 0.5671]], "relaxed_in": "PBE0", "starting_structure": "a measured one from the Crystallography Open Database", "before_relaxation": {"space_group": "R-3m", "cell": {"a": 5.388, "c": 19.786}, "sites": [["Sr", "3a", 0, 0, 0], ["Sr", "6c", 0, 0, 0.2067], ["P", "6c", 0, 0, 0.4065], ["O", "6c", 0, 0, 0.3284], ["O", "18h", 0.1562, 0.8438, 0.5669]]}}, "measured": ["Measured at 300 K: a = 5.388 Å and c = 19.786 Å (Ji et al., The Journal of Physical Chemistry C, 2015; COD 1529463). The relaxed volume is 0.7% larger. In the measured cell, the relaxed fractional coordinates put every atom within 0.02 Å of its measured place."], "notes_on_the_results": {"notes": ["Relaxed Sr₃(PO₄)₂: space group R-3m, 13 atoms in the primitive cell, 12.85 Å³ per atom, 4.50 g/cm³", "Neighbours: Sr1 has 12 O (6 at 2.58 and 6 at 3.12 Å). Sr2 has 10 O (1 at 2.43, 3 at 2.70 and 6 at 2.76 Å). P has 4 O (1 at 1.53 and 3 at 1.55 Å). O1 has 1 P at 1.53 Å and 4 Sr (1 at 2.43 and 3 at 3.12 Å). O2 has 1 P at 1.55 Å and 4 Sr (1 at 2.58, 1 at 2.70 and 2 at 2.76 Å). The shortest Sr–P distance is 3.29 Å and Sr–Sr 3.50 Å.", "Formation energy: −3.028 eV per atom, from fcc Sr (space group Fm-3m), black P (space group Cmce; measured enthalpies usually start from red P or else from white P, which lies higher) and O₂ molecules.", "Magnetism: no moments.", "r²SCAN had relaxed the crystal to 12.79 Å³ per atom.", "Band gap (PBE0): 8.16 eV, indirect, from the zone-boundary point k = (0, 0, 1.5) to Γ. The least direct gap is 8.33 eV, at Γ. On this structure r²SCAN's gap is 6.43 eV, and its least direct gap is 6.60 eV. Here k is in the reciprocal axes of the conventional cell."]}, "run_times": {"this_calculation": ["r²SCAN single point, 4 runs (13 atoms): from 4 s (25 k-points) to 10 s (108 k-points, spin-polarised) on 4 vCPUs (AMD EPYC), summing to 30 s.", "r²SCAN relaxation (13 atoms, 108 k-points, 5 steps): 10 s on 4 vCPUs (AMD EPYC).", "PBE0 relaxation (13 atoms, 25 k-points, 5 steps): 20 s on 16 vCPUs (Intel Xeon).", "r²SCAN single point with band energies, 4 runs (13 atoms, 108 k-points): from 6 s (bands at 15 k-points) to 8 s (bands at 51 k-points) on 4 vCPUs (AMD EPYC), summing to 27 s.", "PBE0 single point with band energies (13 atoms, 36 k-points, bands at 3 k-points): 10 s on 16 vCPUs (AMD EPYC).", "Together these used 12 vCPU-minutes."]}}